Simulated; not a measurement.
{"formula": "TaCr2", "space_group": "Fd-3m", "property": "surface energy and work function", "of": {"face": "(1 1 0)", "terminations": ["half a plane of Cr, with TaCr at 1.22 Å beneath it as cut", "half a plane of Cr, with TaCr at 1.22 Å beneath it as cut"]}, "method": {"name": "r²SCAN on a slab", "program": "dft", "known_error": "In our r²SCAN tests, work functions were 0.2 eV too low on average and up to 0.7 (37 faces of 16 crystals), and five elements' mean surface energies within 21% of measurement; compounds' are untested."}, "notes": ["The slab has no spin, so any moment that Cr would take up at the face is left out.", "The surface stress is rough: in our test on one face of a metal, it went from 0.8 to 1.9 N/m with the mesh and the thickness.", "The cut leaves half of one plane on each side, and a face that ends in a whole plane can have very different values.", "The cut breaks 41.7 Ta–Cr (2.86 Å), 17.9 Cr–Cr (2.44 Å) and 6.0 Ta–Ta (2.98 Å) bonds per nm², for the two new faces together.", "The slab's two sides end in the same planes, but their atoms may lie differently, so its energy and stress are their means, and any pair of numbers has one for each.", "The slab is bare and stoichiometric. A learned potential (PET-OMat) chose its cut and starting positions, from which r²SCAN relaxed it, with its middle held. A reconstruction may have been missed, and no other thickness was tried.", "The values leave out spin–orbit coupling.", "The remaining notes are on the crystal's structure and ground state.", "r²SCAN puts the magnetic metals Cr, Fe and Co too low in energy beside many of their compounds, so one that has been made can seem unstable, most of all where that element is among its competing phases."], "structure": {"origin_choice": 2, "cell": {"a": 6.893}, "sites": [["Ta", "8a", 0.125, 0.125, 0.125], ["Cr", "16d", 0.5, 0.5, 0.5]], "relaxed_in": "r²SCAN", "starting_structure": "a calculated one from the Materials Project", "slab": {"atoms": 60, "thickness_A": 12.2, "surface_cell": {"a": 4.87, "b": 13.79, "gamma": 90.0}}}, "values": {"mean_surface_energy_J_per_m2": 3.53, "work_function_eV": [4.43, 4.22], "mean_tensile_surface_stress_averaged_over_directions_N_per_m": 3.6, "outer_atoms_move_out_from_slab_middle_A": [{"Cr": -0.29}, {"Cr": -0.22}]}, "ground_state": {"method": "r²SCAN", "program": "dft", "energy_above_hull_meV_per_atom": 60, "magnetic_order": "none"}, "notes_on_the_results": {"notes": ["Another cut of this face gives 3.54 J/m², as the mean of its two sides.", "Another cut of this face gives 3.55 J/m²."]}, "run_times": {"this_property": ["The learned potential PET-OMat, screening and relaxations of candidate slabs, 4 runs (at most 112 atoms): from 46 s (1 face) to 1.7 min (7 faces) on 16 vCPUs, summing to 4.1 min.", "r²SCAN relaxation in a fixed cell, 5 runs (cell with vacuum): from 1.8 min (24 atoms, 64 k-points, 6 steps) to 79 min (60 atoms, 32 k-points, 16 steps) on 16 vCPUs, summing to 2.0 h.", "r²SCAN relaxation in a fixed cell (30 atoms, 48 k-points, cell with vacuum, 6 steps): 26 s on one H100 GPU.", "r²SCAN single point, 8 runs: from 27 s (24 atoms, 144 k-points, cell with vacuum) to 13 min (60 atoms, 72 k-points, cell with vacuum) on 16 vCPUs, summing to 29 min.", "r²SCAN single point, 3 runs (6 atoms): from 48 s (2,736 k-points) to 1.8 min (2,592 k-points) on 4 vCPUs (AMD EPYC), summing to 3.5 min.", "Together these used 41 vCPU-hours and 26 s of an H100.", "These runs were for 6 cuts of its faces together."]}}